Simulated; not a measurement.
{"material": "Cmcm TaB(111) on R-3m PtCoO₂(0001)", "family": "joints between two conductors", "design": {"substrate": "PtCoO2", "film": "TaB", "fit": 1}, "method": "One abrupt interface between two stoichiometric slabs in vacuum, at 0 K, with the film strained to the substrate. Indices are on the axes of each space group's standard setting. Each crystal was relaxed beforehand in r²SCAN+rVV10 in VASP. The learned potential PET-MAD ranked its faces and endings, and with D3 chose the arrangement, and but for magnetic metals and some other magnets set the film's thinning and inner displacements and each slab's far face, which DFT holds as they are. r²SCAN+rVV10 in our DFT code (PAW, 480 eV, dipole correction) relaxed up to 6 Å on each side of the interface, and the same atoms of each slab alone, for up to three pairs of endings. The values are those of the pair with the highest work of separation less the cost of its two cuts, which is the potential's less what the bare slabs gain in DFT.", "check_against_measurements": {"summary": "The works were compared with published values for 30 pairs. The 6 pairs of solid elements, whose values rest on estimated surface energies, were 0.27 J/m² off (root mean square), but the 24 of a metal on a carbide, nitride or boride, mostly measured as liquid drops and then raised by 28% (the median by which the solid metals' calculated surface energies exceed their liquids' measured surface tensions), were 1.3 J/m² too high on average, and their differences hardly beat predicting none (1.15 against 1.26 J/m²). The work functions of 41 faces, nearly all of elements, were 0.31 eV off, and 0.11 eV too low on average. Works between other compounds, and the distance, are unchecked. About a fifth of the library was added after this comparison: most of its magnets, ordered alloys and semimetals, every crystal of over 24 atoms, and those with Pr, Nd or a noble gas.", "properties": {"work of separation": {"bar": "missed, with an error in a change of 1.18 J/m², against a bar of 0.45 and 1.44 for predicting no change", "least_change_taken_as_resolved": "1.45 J/m²"}, "contact potential": {"bar": "missed, with an error in a change of 0.41 eV, against a bar of 0.30 and 0.82 for predicting no change", "least_change_taken_as_resolved": "0.45 eV"}}}, "warnings": ["Nothing tests how far the two crystals would react in time, or whether this interface could be grown. Other faces, endings or oxygen contents can give very different values."], "caution": "Some of these results are doubtful; see the notes after them.", "substrate": {"formula": "PtCoO2", "space_group": "R-3m", "lattice_lengths_A": [2.815, 2.815, 17.819], "face": "(0001)", "cells_in_the_ending": 1, "outer_planes_before_relaxing": "Pt, O at 2.0 Å, Co at 3.0 Å", "on_the_relaxed_bare_face": "each element's outermost atom lies at a depth of 0.0 Å for Pt, 2.1 Å for O and 3.0 Å for Co", "bare_work_function_eV": 5.26}, "film": {"formula": "TaB", "space_group": "Cmcm", "lattice_lengths_A": [3.273, 8.664, 3.15], "face": "(111)", "cells_in_the_ending": 1, "outer_planes_before_relaxing": "TaB, TaB at 0.7 Å, TaB at 2.3 Å, TaB at 2.9 Å", "on_the_relaxed_bare_face": "each element's outermost atom lies at a depth of 0.0 Å for B and 0.2 Å for Ta", "note": "The lattice lengths are the unstrained crystal's, and the bare levels the strained film's.", "bare_work_function_eV": 4.42}, "fit": "4 cells of TaB(111) on 12 of PtCoO₂(0001), with [11-2] along [1-210], in 82.4 Å² and 192 atoms; the film is strained by +1.6% and −0.4% in the plane and +0.0% along its normal", "values": {"work_of_separation_J_per_m2": 6.32, "shortest_distance_across_A": 2.05, "contact_potential_eV": -0.84}, "standard_errors": {}, "definitions": {"work_of_separation_J_per_m2": "The energy to part the interface into two relaxed slabs, with the film still strained.", "shortest_distance_across_A": "The shortest distance between an atom of the substrate and one of the film.", "contact_potential_eV": "The film's work function less the substrate's, on the bare faces that join."}, "search": ["the learned potential PET-MAD, with D3's dispersion, relaxed 32 placings of 2 pairs of endings, and has a work of separation of 6.32 J/m² for this one", "PtCoO₂ ends, before relaxing and in one cell of its face, in Pt, O at 2.0 Å, Co at 3.0 Å", "TaB ends, before relaxing and in one cell of its face, in TaB, TaB at 0.7 Å, TaB at 2.3 Å, TaB at 2.9 Å"], "other_endings": [], "bonding": "shortest distance across 2.05 Å (B–Pt, the film's atom first); contacts within 1.17 times their covalent radii and 0.7 Å of both atoms' shortest: B–Pt 9.7 per nm² at 2.05–2.55 Å, Ta–Pt 21.9 per nm² at 2.43–3.10 Å", "structure": {"cell_A": [[-5.631, 0.0, 0.0], [0.0, -14.629, 0.0], [0.0, 0.0, 38.4]], "symbols": "O Co O Pt O Co O Pt O Co O Pt O Co O Pt O Co O Pt O Co O Pt O Co O Pt O Co O Pt O Co O Pt O Co O Pt O Co O Pt O Co O Pt O Co O Pt O Co O Pt O Co O Pt O Co O Pt O Co O Pt O Co O Pt O Co O Pt O Co O Pt O Co O Pt O Co O Pt O Co O Pt O Co O Pt B Ta Ta B B Ta Ta B B Ta Ta B B Ta Ta B B Ta Ta B B Ta Ta B B Ta Ta B B Ta Ta B B Ta Ta B B Ta Ta B B Ta Ta B B Ta Ta B B Ta Ta B B Ta Ta B B Ta Ta B B Ta Ta B B Ta Ta B B Ta Ta B B Ta Ta B B Ta Ta B B Ta Ta B B Ta Ta B B Ta Ta B B Ta Ta B", "substrate_atoms": 96, "positions_from_the_learned_potential_A": [[-2.81, -11.38, 7.48], [-4.22, -10.57, 8.35], [-5.63, -9.75, 9.35], [-0.0, -9.75, 11.32], [-0.02, -9.76, 13.32], [-2.82, -11.37, 14.28], [-4.24, -10.55, 15.26], [-4.44, -10.45, 17.42], [-5.63, -11.38, 7.48], [-1.41, -10.57, 8.35], [-2.81, -9.75, 9.35], [-2.82, -9.75, 11.32], [-2.84, -9.75, 13.32], [-0.0, -11.38, 14.29], [-1.43, -10.57, 15.24], [-1.67, -10.49, 17.4], [-1.41, -8.94, 7.48], [-2.81, -8.13, 8.35], [-4.22, -7.32, 9.35], [-4.22, -7.32, 11.32], [-4.24, -7.32, 13.31], [-1.44, -8.94, 14.28], [-2.86, -8.12, 15.24], [-2.93, -8.1, 17.4], [-2.81, -6.5, 7.48], [-4.22, -5.69, 8.35], [-5.63, -4.88, 9.35], [-0.0, -4.88, 11.32], [-5.63, -4.87, 13.3], [-2.83, -6.5, 14.26], [-4.25, -5.69, 15.2], [-4.44, -5.73, 17.3], [-4.22, -8.94, 7.48], [-5.63, -8.13, 8.35], [-1.41, -7.32, 9.35], [-1.41, -7.32, 11.32], [-1.43, -7.32, 13.31], [-4.25, -8.94, 14.28], [-0.03, -8.12, 15.2], [-0.15, -8.03, 17.35], [-5.63, -6.5, 7.48], [-1.41, -5.69, 8.35], [-2.81, -4.88, 9.35], [-2.82, -4.88, 11.32], [-2.82, -4.87, 13.31], [-0.02, -6.5, 14.25], [-1.43, -5.68, 15.19], [-1.55, -5.74, 17.36], [-1.41, -4.06, 7.48], [-2.81, -3.25, 8.35], [-4.22, -2.44, 9.35], [-4.22, -2.44, 11.32], [-4.21, -2.43, 13.32], [-1.41, -4.05, 14.26], [-2.81, -3.26, 15.22], [-2.75, -3.34, 17.44], [-2.81, -1.63, 7.48], [-4.22, -0.81, 8.35], [-5.63, -0.0, 9.35], [-0.0, -0.0, 11.32], [-5.61, -14.63, 13.33], [-2.8, -1.62, 14.3], [-4.2, -0.81, 15.27], [-4.15, -0.87, 17.95], [-4.22, -4.06, 7.48], [-5.63, -3.25, 8.35], [-1.41, -2.44, 9.35], [-1.41, -2.44, 11.32], [-1.39, -2.43, 13.32], [-4.22, -4.06, 14.26], [-5.62, -3.25, 15.22], [-5.56, -3.35, 17.32], [-5.63, -1.63, 7.48], [-1.41, -0.81, 8.35], [-2.81, -0.0, 9.35], [-2.82, -0.0, 11.32], [-2.79, -14.63, 13.32], [-5.6, -1.62, 14.3], [-1.38, -0.82, 15.26], [-1.34, -0.85, 17.37], [-1.41, -13.82, 7.48], [-2.81, -13.0, 8.35], [-4.22, -12.19, 9.35], [-4.22, -12.19, 11.32], [-4.23, -12.19, 13.32], [-1.38, -13.82, 14.28], [-2.79, -13.0, 15.19], [-2.36, -13.05, 17.24], [-4.22, -13.82, 7.48], [-5.63, -13.0, 8.35], [-1.41, -12.19, 9.35], [-1.41, -12.19, 11.32], [-1.4, -12.19, 13.32], [-4.2, -13.83, 14.29], [-5.58, -13.01, 15.27], [-5.3, -12.96, 17.4], [-2.02, -0.92, 30.92], [-3.92, -14.09, 30.77], [-1.11, -13.33, 30.33], [-0.27, -0.96, 30.34], [-2.97, -13.26, 28.81], [-2.12, -0.88, 28.6], [-4.92, -0.12, 28.19], [-1.25, -13.35, 28.0], [-1.14, -0.04, 26.62], [-3.11, -13.27, 26.44], [-0.28, -12.5, 25.99], [-5.06, -0.13, 25.8], [-2.14, -12.43, 24.44], [-1.3, -0.06, 24.25], [-4.1, -13.92, 23.79], [-0.44, -12.52, 23.6], [-0.36, -13.84, 22.21], [-2.3, -12.44, 22.04], [-2.32, -0.7, 21.58], [-4.31, -13.94, 21.41], [-1.33, -11.58, 20.04], [-0.54, -13.88, 19.75], [-0.51, -2.16, 19.51], [-2.4, -0.72, 19.26], [-2.02, -8.23, 30.92], [-3.92, -6.77, 30.77], [-1.11, -6.01, 30.33], [-0.27, -8.27, 30.34], [-2.97, -5.94, 28.81], [-2.12, -8.2, 28.6], [-4.92, -7.43, 28.19], [-1.25, -6.03, 28.0], [-1.14, -7.35, 26.62], [-3.11, -5.96, 26.44], [-0.28, -5.19, 25.99], [-5.06, -7.45, 25.8], [-2.14, -5.12, 24.44], [-1.3, -7.38, 24.25], [-4.09, -6.61, 23.8], [-0.42, -5.21, 23.61], [-0.32, -6.53, 22.23], [-2.27, -5.14, 22.08], [-2.25, -8.02, 21.62], [-4.24, -6.61, 21.45], [-1.32, -4.27, 20.14], [-0.4, -6.55, 19.73], [-0.43, -9.44, 19.47], [-2.48, -7.98, 19.4], [-4.84, -11.89, 30.92], [-1.1, -10.43, 30.77], [-3.92, -9.67, 30.33], [-3.08, -11.93, 30.34], [-0.15, -9.6, 28.81], [-4.93, -11.86, 28.6], [-2.1, -11.09, 28.19], [-4.07, -9.69, 28.0], [-3.95, -11.01, 26.62], [-0.29, -9.62, 26.44], [-3.09, -8.84, 25.99], [-2.25, -11.1, 25.8], [-4.96, -8.77, 24.44], [-4.11, -11.03, 24.25], [-1.28, -10.27, 23.79], [-3.24, -8.87, 23.61], [-3.14, -10.19, 22.22], [-5.1, -8.79, 22.07], [-5.1, -11.68, 21.56], [-1.43, -10.28, 21.43], [-4.11, -7.9, 20.16], [-3.24, -10.18, 19.8], [-3.34, -13.1, 19.46], [-5.24, -11.67, 19.19], [-4.84, -4.57, 30.92], [-1.1, -3.12, 30.77], [-3.92, -2.35, 30.33], [-3.08, -4.62, 30.34], [-0.15, -2.29, 28.81], [-4.93, -4.54, 28.6], [-2.1, -3.78, 28.19], [-4.07, -2.38, 28.0], [-3.95, -3.7, 26.62], [-0.29, -2.3, 26.44], [-3.09, -1.53, 25.99], [-2.25, -3.79, 25.8], [-4.96, -1.46, 24.44], [-4.11, -3.72, 24.25], [-1.28, -2.95, 23.81], [-3.25, -1.54, 23.62], [-3.16, -2.87, 22.27], [-5.13, -1.47, 22.07], [-5.08, -4.38, 21.59], [-1.44, -2.97, 21.48], [-4.21, -0.65, 20.09], [-3.3, -2.9, 19.92], [-3.19, -5.77, 19.47], [-5.28, -4.29, 19.25]], "relaxed_positions_A": [[-2.81, -11.38, 7.48], [-4.22, -10.57, 8.35], [-5.63, -9.75, 9.35], [-0.0, -9.75, 11.32], [-0.02, -9.77, 13.32], [-2.82, -11.38, 14.29], [-4.24, -10.55, 15.28], [-4.46, -10.46, 17.45], [-5.63, -11.38, 7.48], [-1.41, -10.57, 8.35], [-2.81, -9.75, 9.35], [-2.82, -9.75, 11.32], [-2.84, -9.76, 13.32], [-0.0, -11.38, 14.31], [-1.43, -10.57, 15.26], [-1.67, -10.49, 17.41], [-1.41, -8.94, 7.48], [-2.81, -8.13, 8.35], [-4.22, -7.32, 9.35], [-4.22, -7.32, 11.32], [-4.24, -7.32, 13.31], [-1.44, -8.95, 14.29], [-2.86, -8.13, 15.24], [-2.92, -8.11, 17.4], [-2.81, -6.5, 7.48], [-4.22, -5.69, 8.35], [-5.63, -4.88, 9.35], [-0.0, -4.88, 11.32], [-5.64, -4.88, 13.31], [-2.84, -6.51, 14.27], [-4.25, -5.69, 15.22], [-4.47, -5.74, 17.32], [-4.22, -8.94, 7.48], [-5.63, -8.13, 8.35], [-1.41, -7.32, 9.35], [-1.41, -7.32, 11.32], [-1.43, -7.32, 13.31], [-4.25, -8.95, 14.28], [-0.03, -8.14, 15.22], [-0.14, -8.04, 17.34], [-5.63, -6.5, 7.48], [-1.41, -5.69, 8.35], [-2.81, -4.88, 9.35], [-2.82, -4.88, 11.32], [-2.83, -4.88, 13.31], [-0.03, -6.51, 14.26], [-1.44, -5.68, 15.22], [-1.56, -5.77, 17.35], [-1.41, -4.06, 7.48], [-2.81, -3.25, 8.35], [-4.22, -2.44, 9.35], [-4.22, -2.44, 11.32], [-4.21, -2.43, 13.32], [-1.42, -4.06, 14.27], [-2.82, -3.26, 15.24], [-2.82, -3.42, 17.44], [-2.81, -1.63, 7.48], [-4.22, -0.81, 8.35], [-5.63, -0.0, 9.35], [-0.0, -0.0, 11.32], [-5.61, -14.63, 13.33], [-2.81, -1.63, 14.31], [-4.21, -0.82, 15.28], [-4.13, -0.92, 17.95], [-4.22, -4.06, 7.48], [-5.63, -3.25, 8.35], [-1.41, -2.44, 9.35], [-1.41, -2.44, 11.32], [-1.4, -2.43, 13.32], [-4.23, -4.06, 14.28], [-5.64, -3.25, 15.23], [-5.61, -3.36, 17.32], [-5.63, -1.63, 7.48], [-1.41, -0.81, 8.35], [-2.81, -0.0, 9.35], [-2.82, -0.0, 11.32], [-2.8, -14.63, 13.33], [-5.61, -1.62, 14.3], [-1.38, -0.83, 15.27], [-1.34, -0.9, 17.39], [-1.41, -13.82, 7.48], [-2.81, -13.0, 8.35], [-4.22, -12.19, 9.35], [-4.22, -12.19, 11.32], [-4.23, -12.19, 13.33], [-1.39, -13.82, 14.3], [-2.79, -13.0, 15.23], [-2.3, -13.09, 17.28], [-4.22, -13.82, 7.48], [-5.63, -13.0, 8.35], [-1.41, -12.19, 9.35], [-1.41, -12.19, 11.32], [-1.4, -12.2, 13.33], [-4.21, -13.84, 14.31], [-5.58, -13.01, 15.29], [-5.27, -12.98, 17.42], [-1.99, -0.91, 30.94], [-3.88, -14.08, 30.8], [-1.08, -13.32, 30.36], [-0.24, -0.95, 30.37], [-2.94, -13.25, 28.84], [-2.09, -0.87, 28.63], [-4.89, -0.11, 28.22], [-1.22, -13.34, 28.02], [-1.11, -0.03, 26.64], [-3.08, -13.26, 26.46], [-0.25, -12.49, 26.01], [-5.03, -0.12, 25.83], [-2.11, -12.42, 24.46], [-1.27, -0.05, 24.28], [-4.07, -13.9, 23.82], [-0.42, -12.51, 23.62], [-0.33, -13.83, 22.24], [-2.28, -12.43, 22.06], [-2.3, -0.68, 21.61], [-4.29, -13.92, 21.44], [-1.3, -11.57, 20.07], [-0.53, -13.85, 19.77], [-0.49, -2.14, 19.54], [-2.37, -0.73, 19.28], [-1.99, -8.22, 30.94], [-3.88, -6.76, 30.8], [-1.08, -6.0, 30.36], [-0.24, -8.26, 30.37], [-2.94, -5.93, 28.84], [-2.09, -8.19, 28.63], [-4.89, -7.42, 28.22], [-1.22, -6.02, 28.02], [-1.11, -7.34, 26.64], [-3.08, -5.95, 26.46], [-0.25, -5.18, 26.01], [-5.03, -7.43, 25.83], [-2.11, -5.11, 24.46], [-1.27, -7.36, 24.28], [-4.06, -6.59, 23.83], [-0.4, -5.19, 23.64], [-0.29, -6.51, 22.24], [-2.25, -5.13, 22.09], [-2.24, -8.0, 21.64], [-4.22, -6.58, 21.47], [-1.28, -4.24, 20.17], [-0.38, -6.54, 19.74], [-0.43, -9.43, 19.48], [-2.45, -7.95, 19.39], [-4.81, -11.88, 30.94], [-1.07, -10.42, 30.8], [-3.89, -9.66, 30.36], [-3.05, -11.92, 30.37], [-0.12, -9.59, 28.84], [-4.9, -11.85, 28.63], [-2.07, -11.08, 28.22], [-4.04, -9.68, 28.02], [-3.92, -11.0, 26.64], [-0.26, -9.6, 26.46], [-3.06, -8.83, 26.01], [-2.22, -11.09, 25.83], [-4.93, -8.76, 24.46], [-4.08, -11.02, 24.28], [-1.25, -10.25, 23.82], [-3.22, -8.85, 23.64], [-3.11, -10.17, 22.24], [-5.07, -8.76, 22.07], [-5.07, -11.66, 21.59], [-1.4, -10.26, 21.45], [-4.08, -7.86, 20.17], [-3.22, -10.17, 19.81], [-3.33, -13.09, 19.47], [-5.23, -11.64, 19.2], [-4.81, -4.56, 30.94], [-1.07, -3.11, 30.8], [-3.89, -2.34, 30.36], [-3.05, -4.6, 30.37], [-0.12, -2.28, 28.84], [-4.9, -4.53, 28.63], [-2.07, -3.77, 28.22], [-4.04, -2.37, 28.02], [-3.92, -3.69, 26.64], [-0.26, -2.29, 26.46], [-3.06, -1.52, 26.01], [-2.22, -3.78, 25.83], [-4.93, -1.45, 24.46], [-4.08, -3.71, 24.28], [-1.25, -2.93, 23.84], [-3.23, -1.53, 23.64], [-3.12, -2.85, 22.3], [-5.11, -1.46, 22.1], [-5.06, -4.35, 21.62], [-1.43, -2.94, 21.52], [-4.18, -0.61, 20.11], [-3.27, -2.88, 19.93], [-3.17, -5.73, 19.47], [-5.29, -4.27, 19.25]], "largest_force_eV_per_A": 0.035}, "notes_on_the_results": {"warnings": ["The crystals have begun to react or mix, and the values include that. These atoms have lost at least half of their shortest bonds to their own crystal, and are bonded to the other: 1 Pt of PtCoO₂ (from O to B)."]}, "run_times": ["structure search with the learned potential PET-MAD and D3 (192 atoms): 342 s on 16 vCPUs (AMD EPYC).", "r²SCAN+rVV10 relaxation of a slab in our DFT code, 3 runs (96 to 192 atoms): 132 to 780 s each on 16 vCPUs (Intel Xeon).", "r²SCAN+rVV10 single point of a slab in our DFT code, 3 runs (96 to 192 atoms): 98 to 629 s each on 16 vCPUs (Intel Xeon)."]}